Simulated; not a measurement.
{"series": "CHC* → C2* + H* on RhAl(110)", "what_changes": "the layer that covers the face", "about": "These values are gathered from the members' own records, and the series may have further members that aren't given here. A pair of members is compared in the methods that have both. The methods disagree on it if two put it in opposite orders, each by more than any stated margin, and it's otherwise too close to tell if one is within that margin. Signs are counted likewise. A percentage is null where the mean size is within the margin. Agreement between methods doesn't show that they're right.", "quantities": [{"quantity": "the top above the reactants, in eV", "methods_and_checks": ["Plane-wave PAW DFT. rev-vdW-DF2 made the structures and vibrations, from starts that learned potentials proposed, and r²SCAN+rVV10, optB88-vdW and RPBE are single points on those structures. optB88-vdW is close kin to rev-vdW-DF2, so their agreement shows little. RPBE has no dispersion, so it binds large fragments too weakly, to the slab and to each other. A star marks what is adsorbed. Energies are electronic, with no zero-point energy unless they say so. PET-MAD ran with D3 dispersion. A covered cell keeps its whole layer, and no barrier to getting through that is counted. Against 15 barriers of small molecules on Ru, Rh, Ir and NiAl, derived from measurements (three are those of functionals that match molecular beams, one of them RPBE), the mean absolute error was 0.41 eV (46% of the mean size) in rev-vdW-DF2, 0.50 (55%) in r²SCAN+rVV10, 0.35 (39%) in optB88-vdW and 0.16 (18%) in RPBE. On average rev-vdW-DF2 put the 7 from the gas 0.56 eV (77%) too low, the 5 splittings on the surface 0.29 eV (31%) too low and the 3 recombinations 0.28 eV (22%) too high. In rev-vdW-DF2, 29 differences between them of over 0.2 eV (0.87 on average) were 58% off, and 86% had the right sign. So rev-vdW-DF2 missed our pass mark (0.2 eV and 25%, with differences under 50% off and 85% right in sign). RPBE met it. Trends between faces are barely tested. No measured case had a halogen, a precursor or a large ligand, or was on Mo or a silicide. That check is of clean faces. Among spectators only two values were checked, water's binding among O on Ru and CO's barrier to burning among O on Rh (with 0.44 of a layer, against the measured 0.5), and the mean absolute error was 0.18 eV (20% of the mean size) in rev-vdW-DF2, 0.33 (37%) in r²SCAN+rVV10, 0.18 (21%) in optB88-vdW and 0.27 (30%) in RPBE. These are too few for a pass."], "members": [{"member": "none", "rev-vdW-DF2": 1.2, "r²SCAN+rVV10": 1.19, "optB88-vdW": 1.26, "RPBE": 1.27}, {"member": "Al*, 16 in the cell, or 15.8 a nm²", "note": "Its own record lists doubts.", "rev-vdW-DF2": 1.55, "r²SCAN+rVV10": 1.26, "optB88-vdW": 1.63, "RPBE": 1.61}], "agreement": {"margin": 0.05, "all methods but RPBE": {"on_each_member's_sign": {"agree": 2, "disagree": 0}, "on_each_pair's_order": {"agree": 1, "disagree": 0}}, "all methods": {"on_each_member's_sign": {"agree": 2, "disagree": 0}, "on_each_pair's_order": {"agree": 1, "disagree": 0}}, "r²SCAN+rVV10 against rev-vdW-DF2": {"on_each_member's_sign": {"agree": 2, "disagree": 0}, "on_each_pair's_order": {"agree": 1, "disagree": 0}, "mean_difference": -0.15, "mean_absolute_difference_as_percent_of_the_mean_size": 10.9, "mean_absolute_difference_in_changes_between_members_as_percent_of_their_mean_size": 80.0}, "optB88-vdW against rev-vdW-DF2": {"on_each_member's_sign": {"agree": 2, "disagree": 0}, "on_each_pair's_order": {"agree": 1, "disagree": 0}, "mean_difference": 0.07, "mean_absolute_difference_as_percent_of_the_mean_size": 5.1, "mean_absolute_difference_in_changes_between_members_as_percent_of_their_mean_size": 5.7}, "RPBE against rev-vdW-DF2": {"on_each_member's_sign": {"agree": 2, "disagree": 0}, "on_each_pair's_order": {"agree": 1, "disagree": 0}, "mean_difference": 0.065, "mean_absolute_difference_as_percent_of_the_mean_size": 4.7, "mean_absolute_difference_in_changes_between_members_as_percent_of_their_mean_size": 2.9}}}]}